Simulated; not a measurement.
{"formula": "Ca8Mg2Zn", "space_group": "C2/m", "property": "plasma frequency and Fermi velocity", "method": {"name": "r²SCAN", "program": "The DFT code and BoltzTraP2 26.3.1", "known_error": "In our tests on 28 metals, its plasma frequencies missed the measured ones by 13% in the median and were mostly too high, most of all in the magnets Fe and FeSn, at 1.7 and 2.6 times the measured."}, "notes": ["BoltzTraP2 interpolated the bands from 9606 irreducible k-points. The sums over the Fermi surface are at 300 K, without spin–orbit coupling. The plasma frequency is Drude's, unscreened. All electrons are taken to have one mean free path λ, which isn't calculated. Correlations that make electrons heavier are left out."], "values": {"plasma_frequency_eV": 3.02, "rms_fermi_velocity_1e5_m_per_s": 3.32, "resistivity_times_mean_free_path_1e-16_ohm_m2": 19.9, "lowest_plasma_frequency_eV": 2.94, "highest_plasma_frequency_eV": 3.18, "resistivity_times_mean_free_path_along_best_axis_1e-16_ohm_m2": 18.6, "resistivity_times_mean_free_path_along_worst_axis_1e-16_ohm_m2": 21.1}, "structure": {"cell": {"a": 19.172, "b": 5.725, "c": 7.462, "beta": 108.29}, "sites": [["Ca", "4i", 0.0947, 0, 0.4301], ["Ca", "4i", 0.1513, 0, 0.955], ["Ca", "4i", 0.2978, 0, 0.7168], ["Ca", "4i", 0.4824, 0, 0.2179], ["Mg", "4i", 0.3186, 0, 0.2887], ["Zn", "2a", 0, 0, 0]], "relaxed_in": "r²SCAN", "starting_structure": "a calculated one from the Alexandria database"}, "ground_state": {"method": "r²SCAN", "program": "dft", "energy_above_hull_meV_per_atom": 42, "magnetic_order": "none"}, "notes_on_the_results": {"notes": ["The plasma frequency is 3.18 eV at 17° from a, 2.95 at 17° from the normal to the ab plane and 2.94 along b, with a root mean square of 3.02. On their own k-mesh, these sums have 1.13 states per eV and atom at the Fermi level.", "The resistivity times λ is 18.6 × 10⁻¹⁶ Ω m² at 13° from a, 20.2 along b and 21.1 at 13° from the normal to the ab plane, with a harmonic mean of 19.9."]}, "run_times": {"this_property": ["r²SCAN single point with band energies, 16 runs (11 atoms, 144 k-points): from 10 s (bands at 58 k-points) to 69 s (bands at 1,921 k-points) on 16 vCPUs (AMD EPYC), summing to 11 min.", "BoltzTraP2, band interpolation and Boltzmann transport, 4 runs (11 atoms): from 3 s (9 bands, 58 irreducible k-points) to 8 s (10 bands, 1,214 irreducible k-points) on 4 vCPUs (AMD EPYC), summing to 19 s.", "BoltzTraP2, band interpolation and Boltzmann transport, 2 runs (11 atoms, 10 bands): 27 s (3,302 irreducible k-points) and 5.1 min (9,606 irreducible k-points) on 32 vCPUs (AMD EPYC).", "Together these used 5.9 vCPU-hours."]}}